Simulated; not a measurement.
{"formula": "LaSi2P6", "space_group": "Cmc2_1", "property": "point defect", "of": {"defect": "La vacancy", "site": ["La", "4a", 0, 0.31, 0.9804]}, "method": {"name": "HSE06 supercell at one k-point, with the atoms held where r²SCAN left them after a search in PBEsol, and corrected for its size", "program": "VASP 6.6.1, with our DFT code for the band gap and the permittivities, and pydefect 0.10.1 for the correction", "known_error": "This sort of defect wasn't checked systematically, but donors' levels deeper than 0.1 eV were 0.3 eV from measured ones on average, and anion vacancies' 0.5 eV."}, "notes": ["VASP then ran HSE06 on six of the defect's structures and on the perfect cell, with the atoms held. Those are the states that were stable in r²SCAN or might become so, and the hybrid hasn't tested any other charge. The valence-band top is the perfect cell's highest level, moved by r²SCAN's step from its k-point to the true top, and the gap of 1.5 eV is HSE06's by our DFT code.", "Only the nearest neighbours are listed, so longer bonds may be left out."], "caution": "Some of these results are doubtful; see the notes after them.", "structure": {"cell": {"a": 10.183, "b": 28.373, "c": 10.474}, "sites": [["La", "4a", 0, 0.0413, 0], ["La", "4a", 0, 0.234, 0.4611], ["La", "4a", 0, 0.31, 0.9804], ["La", "4a", 0, 0.4187, 0.575], ["Si", "8b", 0.1608, 0.0807, 0.3981], ["Si", "8b", 0.1707, 0.4336, 0.2164], ["Si", "8b", 0.1712, 0.1785, 0.1899], ["Si", "8b", 0.1772, 0.1649, 0.8569], ["P", "4a", 0, 0.0429, 0.2981], ["P", "4a", 0, 0.0774, 0.7182], ["P", "4a", 0, 0.1554, 0.7239], ["P", "4a", 0, 0.2267, 0.1732], ["P", "4a", 0, 0.3173, 0.6979], ["P", "4a", 0, 0.3455, 0.3666], ["P", "4a", 0, 0.4257, 0.9362], ["P", "4a", 0, 0.4683, 0.113], ["P", "8b", 0.1537, 0.0478, 0.5964], ["P", "8b", 0.1553, 0.3547, 0.223], ["P", "8b", 0.1604, 0.458, 0.8238], ["P", "8b", 0.1653, 0.2669, 0.6898], ["P", "8b", 0.1995, 0.4707, 0.4014], ["P", "8b", 0.2035, 0.156, 0.3953], ["P", "8b", 0.2053, 0.1233, 0.0386], ["P", "8b", 0.2063, 0.2415, 0.8851]], "relaxed_in": "r²SCAN", "starting_structure": "a calculated one from the Materials Project"}, "values": {"host_band_gap_eV": 1.46, "stable_charges": [1, 0, -3], "further_charges_may_be_stable": true, "transition_levels": [{"charges": "+1/0", "above_valence_band_eV": 0.07, "below_conduction_band_eV": 1.38}, {"charges": "0/-3", "above_valence_band_eV": 1.11, "below_conduction_band_eV": 0.35}]}, "ground_state": {"method": "r²SCAN", "program": "our DFT code", "energy_above_hull_meV_per_atom": 0, "magnetic_order": "none"}, "notes_on_the_results": {"notes": ["Charges from +3 to −3 were calculated, in a supercell of 72 atoms whose images lie 10.2 Å apart. There, at one mean-value k-point, away from Γ, VASP relaxed 25 defect structures with PBEsol, and then, with r²SCAN, the best at each charge that the defect held. A relaxation stops, often at its first step in the second functional, once it is predicted to gain under 4 meV more in the first or 8 meV in the second, and that gain is counted. One that runs out of steps may have up to 50 meV left. The size correction (after Kumagai and Oba) uses a static permittivity of 13.4 to 15.2 by axis. Of three sites it is on the one that is lowest at a charge of +1, by 0.46 and 1.17 eV in PBEsol. Its other charges were started only there, and on another site its levels may differ. Of the four sites that La has, only three were calculated.", "As the Fermi level rises through the gap, the defect's charge seems to go from +1 to 0, then −3. (+1/0) lies 0.07 eV above the valence-band top and 1.38 eV below the conduction-band bottom. (0/−3) lies 1.11 eV above the valence-band top and 0.35 eV below the conduction-band bottom. It takes more than one electron at once (negative U), and there the charge −1 lies 0.47 eV higher and −2 lies 0.11 eV higher.", "Counting from the valence-band top, the study from r²SCAN's energies, in the same gap, has (+1/0) at 0.18 eV; (0/−3) at 1.06 eV. Not all of that study's levels are settled.", "At a charge of +1, one P atom nearby moves 1.0 Å away from the site, and then has 1 P at 2.23 Å and 2 Si at 2.27 Å, while one other P atom moves 1.0 Å away from the site. At a charge of 0, with one unpaired electron and 38% of the atoms' spin on one P, one P atom nearby moves 1.0 Å away from the site, and then has 1 P at 2.23 Å and 2 Si at 2.25 to 2.29 Å, while one other P atom moves 1.0 Å away from the site. At a charge of −3, its 9 nearest P (at first 2.97 to 3.31 Å away) move by up to 0.1 Å outwards and 0.1 Å inwards.", "Much of the conduction-band bottom lies on La, whose 4f levels r²SCAN misplaces, so the defect's levels are less sure than usual.", "The study in r²SCAN has these doubts, which the hybrid hasn't tested. Two or more of the vacancy's holes can bond the anions around it in many ways, and the search began from few of those. In our tests on cations' vacancies a wider one lowered some states by over 1 eV, and changed the stable charges of 25 of 38, mostly by adding a positive one low in the gap. So at the charges that hold that many holes the energy may be too high, and a stable charge or a level may be missing or wrong. A separate search, for the crystal's doping limits, found this defect lower, with a formation energy at the valence-band top of 3.90 eV at a charge of −2 and 4.87 eV at −3, though perhaps on another site. So a stable charge or a level may be missing or wrong here.", "The level (+1/0) lies so near the valence-band top that the charge +1 may not be stable.", "The remaining notes are on the crystal's structure and ground state.", "At its size, the gap in r²SCAN is typically 20 to 40% too narrow, by our tests, and can be under half the real one."]}, "run_times": {"this_property": ["Our DFT code, r²SCAN single point (72 atoms, 15 k-points): 26 s on 16 vCPUs (AMD EPYC).", "Our DFT code, HSE06 single point with band energies (72 atoms, 6 k-points, bands at 3 k-points): 45 min on 32 vCPUs (AMD EPYC).", "Our DFT code, r²SCAN single point with band energies (72 atoms, 15 k-points, bands at 4 k-points): 34 s on 16 vCPUs (AMD EPYC).", "Our DFT code, r²SCAN DFPT Γ-point phonons, permittivity and Born charges with their ground state (72 atoms, 3×3×3 k-mesh, further k-points of its own for the field's response): 34 min on 16 vCPUs (AMD EPYC).", "pydefect, finite-size charge corrections, 34 runs: 2 to 3 s each on 4 vCPUs, summing to 79 s.", "Its runs, timed or not, include those on the perfect crystal, and the semilocal search for the defect's structures."]}}